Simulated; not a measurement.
{"material": "amorphous Hf₅₀Lu₃₉Si₁₁ oxynitride with 47% N", "nominal_atomic_percent": {"Hf": 20.31, "Lu": 15.84, "N": 27.91, "O": 31.47, "Si": 4.47}, "how_its_cells_were_made": "The learned potential PET-MAD-S 1.6 cooled 6 melts of about 100 atoms (starting temperature 4400 to 4500 K) at 98 to 300 K/ps, with its pressure corrected to DFT's, to 45% of their starting temperature, and then to 300 K in a few ps. VASP, in r²SCAN+rVV10 without spin, then relaxed each glass's atoms and volume at 0 K. Springs kept the hot anions from pairing. So fast a quench leaves more disorder than a real glass has, and the composition may really crystallise or unmix.", "cell": "Number 3 of 6. One cell's values scatter about the glass's.", "atoms_in_the_cell": {"Hf": 20, "Lu": 15, "N": 27, "O": 30, "Si": 4}, "structure": {"method": "A learned potential's quench, last relaxed in r²SCAN+rVV10 by our DFT code.", "cubic_cell_side_angstrom": 10.932, "positions_angstrom": {"Hf": [[9.32, 7.65, 8.59], [2.55, 3.15, 4.85], [6.61, 7.93, 0.45], [1.12, 5.77, 9.73], [3.13, 8.24, 10.49], [8.53, 10.58, 8.89], [0.91, 9.43, 8.21], [5.75, 3.86, 4.92], [10.05, 10.58, 0.56], [4.85, 2.54, 1.87], [6.83, 0.16, 0.82], [7.25, 7.11, 6.14], [9.77, 8.82, 3.1], [8.3, 10.19, 5.95], [4.11, 5.6, 7.51], [1.64, 6.25, 2.73], [9.73, 4.58, 8.17], [5.03, 0.4, 4.33], [1.1, 2.66, 8.27], [7.89, 1.21, 3.49]], "Lu": [[0.36, 0.65, 5.59], [3.24, 0.26, 7.2], [9.76, 6.46, 0.93], [5.55, 9.28, 8.37], [6.85, 5.56, 9.23], [1.85, 0.4, 2.48], [6.17, 2.23, 8.77], [1.07, 6.4, 6.05], [7.46, 5.09, 2.81], [9.01, 2.94, 10.89], [4.03, 8.18, 5.7], [3.46, 0.76, 10.45], [3.97, 8.73, 2.53], [8.25, 2.4, 6.17], [1.4, 3.12, 0.69]], "N": [[7.75, 8.92, 7.56], [8.42, 6.0, 7.41], [2.99, 9.81, 0.81], [0.9, 4.8, 7.73], [3.23, 10.24, 3.97], [0.98, 5.35, 0.88], [0.37, 9.94, 3.89], [5.12, 4.24, 8.89], [7.85, 7.28, 2.23], [10.05, 5.96, 9.63], [8.54, 0.84, 10.59], [6.9, 0.47, 5.12], [8.71, 10.62, 2.14], [5.51, 7.03, 7.24], [1.78, 9.79, 6.27], [6.09, 9.24, 2.0], [2.59, 3.02, 9.69], [6.03, 0.97, 2.61], [3.02, 1.89, 1.47], [7.62, 3.17, 4.06], [5.6, 1.72, 0.06], [3.54, 6.81, 1.53], [4.33, 2.3, 4.34], [2.27, 7.71, 4.24], [8.1, 8.63, 4.58], [10.1, 9.47, 9.54], [5.28, 4.56, 2.73]], "O": [[6.85, 5.65, 4.88], [1.66, 4.89, 4.18], [10.04, 10.56, 7.14], [4.77, 0.61, 8.64], [10.36, 8.66, 1.18], [2.77, 6.97, 7.0], [8.82, 4.52, 1.29], [1.48, 0.58, 8.63], [10.15, 2.73, 7.18], [1.27, 1.89, 3.99], [1.35, 7.76, 9.66], [3.13, 9.46, 8.78], [10.79, 3.21, 9.86], [5.56, 7.96, 4.17], [8.0, 3.73, 9.21], [7.67, 0.97, 7.66], [4.0, 4.27, 0.58], [5.06, 7.93, 10.02], [2.11, 2.09, 6.53], [9.35, 0.91, 4.94], [4.83, 10.02, 6.34], [6.88, 9.75, 10.14], [10.88, 7.79, 7.27], [3.21, 5.74, 9.49], [8.01, 7.23, 10.2], [6.38, 3.22, 6.7], [3.92, 4.55, 5.84], [0.31, 1.19, 1.02], [10.69, 6.92, 3.06], [6.0, 5.91, 0.5]], "Si": [[4.68, 5.53, 1.45], [6.92, 8.32, 3.26], [3.79, 4.21, 9.89], [1.82, 9.34, 4.59]]}}, "density": {"method": "The volume that VASP's r²SCAN+rVV10 gave after the learned potential's quench.", "known_error": "It was 4% from the measured density (root mean square) in 45 oxide glasses and dense films.", "g_per_cm3": 9.11}, "thermal_conductivity": {"method": "Calculated by the harmonic theory of Allen and Feldman, in r²SCAN+rVV10 without spin, by our plane-wave PAW DFT code. That relaxed the cell's atoms again at its volume, to 0.003 eV/Å, and found its force constants by perturbation theory, at 500 eV and Γ. They were interpolated to 4×4×4 wavevectors, with the long-ranged forces of the Born charges. A mode's diffusivity sums its couplings to the others by the heat flux, and we gave that sum's delta function a Gaussian's standard deviation of 1.1 meV, which is four spacings of the lower half of the modes. The modes have Bose–Einstein statistics, and the structure is frozen at every temperature. Anharmonicity, the long free paths of sound waves, any electrons' heat and a film's interfaces are left out.", "known_error": "It usually reads low, and it failed its check on films. For about 55 bulk oxide glasses at room temperature, it gave a median 0.8 of the measured value, and 0.65 to 1.1 for eight in ten. About a quarter of those were measured as diffusivities, which we multiplied by our own heat capacities. For 19 oxide and nitride films the median was 0.8 too, but that range was 0.5 to 1.6, and it predicted the changes between one laboratory's films no better than assuming none. In–Zn and In–Ga–Zn oxides read 0.45 to 0.75, and no oxide of Hf or Zr could be checked. Other temperatures are nearly unchecked, and the cold values can be much lower still, as Si₃N₄'s was at 100 K.", "at_300_k_w_per_m_k": 0.696, "along_x_y_and_z_at_300_k_w_per_m_k": [0.693, 0.697, 0.699], "by_temperature_w_per_m_k": {"100 K": 0.362, "150 K": 0.483, "200 K": 0.577, "250 K": 0.646, "300 K": 0.696, "400 K": 0.76, "500 K": 0.795, "600 K": 0.817}}, "dielectric_response": {"method": "Perturbation theory in r²SCAN+rVV10 by our DFT code, on a shifted 2×2×2 mesh, with the ions' part from the harmonic modes at Γ. One soft mode can dominate that part in a cell.", "known_error": "These weren't themselves checked against measurements. In 356 oxide cells both constants were a median 2% above those of a method in VASP, whose static constant erred by about 25% against measured oxides. That one was 1.6 to 1.8 times too high for five of nine films with much La or Zr, and only 0.4 to 0.6 of the four highest measured constants, those of Nb₂O₅, SrTa₂O₆, LaLuO₃ and a bismuth borate.", "electronic_dielectric_constant": 5.27, "static_dielectric_constant": 27.4, "mean_born_charges_e": {"Hf": 4.66, "Lu": 3.69, "N": -3.09, "O": -2.61, "Si": 3.28}}, "notes_on_the_results": {"remarks": ["1 of the 6 melts showed Bragg peaks at first, and ended amorphous only when cooled again, faster."]}, "run_times": ["r²SCAN+rVV10 relaxation, perturbation theory with a field and Allen–Feldman sums in our DFT code (96 atoms): 898 s on 16 vCPUs (AMD EPYC)."]}